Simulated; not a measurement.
{"formula": "CrSnSbO6", "space_group": "P4_2nm", "property": "electronic permittivity and Born charges", "method": {"name": "HSE06 perturbation theory, with the ions held, on the structure from r²SCAN+U (U = 1 eV on Cr), in its magnetic order and averaged over that order's domains", "program": "dft", "known_error": "In our tests of HSE06 on 15 magnetic insulators, beside four in which it gave no value or didn't finish, the electronic permittivity was typically 6% from the measured one, and no crystal's mean error was much over 10%, except in two compounds of Eu, whose values were 20 and 51% too high."}, "notes": ["The indices and the reflectance, at normal incidence, hold well below the gap and above the vibrations, and the polarisability is by Clausius and Mossotti's relation. A single permittivity is a mean over directions, and the single index and the reflectance follow from the mean electronic permittivity. The principal indices are listed lowest first, and the birefringence is their spread.", "Tensors have x along a and y in the plane of a and b, and a Born tensor is that of the atom at its site's listed position, with a row for each direction of the field. An element's sites are numbered in the structure's order.", "The structure's stability wasn't tested in HSE06.", "The values leave out spin–orbit coupling.", "The remaining notes are on the crystal's structure and ground state.", "In our tests on oxides, the gap in r²SCAN with a U missed measured ones by 0.5 eV on average, and was about as often too wide as too narrow.", "r²SCAN+U can choose the wrong magnetic order, or give one to a crystal that really has none."], "structure": {"cell": {"a": 4.654, "c": 9.33}, "sites": [["Cr", "2a", 0, 0, 0], ["Sn", "2a", 0, 0, 0.3325], ["Sb", "2a", 0, 0, 0.666], ["O", "4c", 0.1884, 0.1884, 0.8322], ["O", "4c", 0.197, 0.197, 0.5044], ["O", "4c", 0.1973, 0.1973, 0.1627]], "relaxed_in": "r²SCAN+U (U = 1 eV on Cr)", "starting_structure": "a calculated one from the Materials Project"}, "values": {"electronic_permittivity": 4.2, "refractive_index": 2.05, "principal_refractive_indices": [2.006, 2.006, 2.134], "birefringence": 0.129, "reflectance_below_the_gap": 0.118, "electronic_polarisability_Å3_per_formula_unit": 12.5, "electronic_permittivity_tensor": [[4.02, 0, 0], [0, 4.02, 0], [0, 0, 4.56]], "born_charges_e": [{"site": "Cr", "mean": 3.39, "tensor": [[3.2, -0.57, 0], [-0.57, 3.2, 0], [0, 0, 3.75]]}, {"site": "Sn", "mean": 4.4, "tensor": [[4.27, -0.45, 0], [-0.45, 4.27, 0], [0, 0, 4.64]]}, {"site": "Sb", "mean": 5.05, "tensor": [[4.94, -0.59, 0], [-0.59, 4.94, 0], [0, 0, 5.26]]}, {"site": "O1", "mean": -2.13, "tensor": [[-1.98, -0.71, 0.03], [-0.71, -1.98, 0.03], [0.13, 0.13, -2.42]]}, {"site": "O2", "mean": -2.13, "tensor": [[-2.11, -0.86, 0.09], [-0.86, -2.11, 0.09], [0.07, 0.07, -2.16]]}, {"site": "O3", "mean": -2.16, "tensor": [[-2.11, -0.85, -0.11], [-0.85, -2.11, -0.11], [-0.19, -0.19, -2.25]]}]}, "ground_state": {"method": "r²SCAN+U", "program": "dft", "energy_above_hull_meV_per_atom": 0, "magnetic_order": "antiferromagnetic"}, "run_times": {"this_property": ["HSE06 single point (36 atoms, 12 k-points, spin-polarised): 87 s on 16 vCPUs (Intel Xeon).", "HSE06 DFPT permittivity and Born charges with their ground state (36 atoms, 12 k-points, further k-points of its own for the field's response, spin-polarised): 13 min on 32 vCPUs (Intel Xeon).", "Together these used 7.4 vCPU-hours."]}}